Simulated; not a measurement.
{"formula": "C8H14CuN4O8", "space_group": "P2_1/c", "property": "effective masses", "method": {"name": "r²SCAN+rVV10 without spin–orbit coupling or phonons, as the bare bands' conductivity masses, averaged over each edge's carriers at 300 K", "program": "The DFT code and BoltzTraP2 26.3.1"}, "notes": ["A carrier's mass is the harmonic mean over directions.", "The distance to the next band is the least at one k-point, among the states within 0.1 eV of the edge.", "A density-of-states mass is that of one band with both spins which would hold as many carriers.", "The moments are held in their order, which a real crystal may have lost at 300 K. Another order, even of nearly the same energy, can halve or double a heavy mass.", "Values are capped at 50 mₑ. A heavier mass is only rough, and the interpolation's noise can make it far too light.", "The remaining notes are on the crystal's structure and ground state.", "r²SCAN binds monovalent Cu in oxides too weakly against divalent Cu and the metal, by about 0.1 eV for each Cu atom in our test against measurement. So it makes Cu₂O unstable against CuO and Cu, though the real one is stable.", "Without a U, the gap in r²SCAN+rVV10 of a compound with moments on an open d shell can be several times too narrow.", "r²SCAN+rVV10 can choose the wrong magnetic order, or give one to a crystal that really has none."], "caution": "Some of these results are doubtful; see the notes after them.", "structure": {"cell": {"a": 6.369, "b": 21.436, "c": 4.802, "beta": 108.12}, "sites": [["Cu", "2a", 0, 0, 0], ["C", "4e", 0.0794, 0.1777, 0.363], ["C", "4e", 0.216, 0.1145, 0.103], ["C", "4e", 0.2341, 0.1752, 0.2148], ["C", "4e", 0.325, 0.0794, 0.9226], ["O", "4e", 0.2516, 0.0237, 0.8574], ["O", "4e", 0.2616, 0.5516, 0.9184], ["O", "4e", 0.3405, 0.7202, 0.688], ["O", "4e", 0.4749, 0.1031, 0.8428], ["N", "4e", 0.0204, 0.6216, 0.1644], ["N", "4e", 0.0613, 0.0828, 0.1796], ["H", "4e", 0.0314, 0.2148, 0.4823], ["H", "4e", 0.1337, 0.6039, 0.068], ["H", "4e", 0.309, 0.5211, 0.0772], ["H", "4e", 0.3464, 0.2114, 0.1956], ["H", "4e", 0.3369, 0.7417, 0.5059], ["H", "4e", 0.3841, 0.5646, 0.8462], ["H", "4e", 0.4119, 0.6802, 0.6806]], "relaxed_in": "r²SCAN+rVV10", "starting_structure": "a measured one from the Crystallography Open Database"}, "values": {"electron_mass_mₑ": "over 50", "electron_masses_by_direction_mₑ": {"at 17° from c": 39, "at 17° from the normal to the bc plane": "over 50", "along b": "over 50"}, "electron_density_of_states_mass_mₑ": 10, "effective_density_of_conduction_states_at_300_K_per_cm3": 8.4e+20, "conduction_bottom_at": "Γ", "distance_to_the_next_conduction_band_of_its_spin_eV": 0.0, "distance_to_the_conduction_bottom_of_the_other_spin_eV": 1.54, "hole_mass_mₑ": 42, "hole_masses_by_direction_mₑ": {"at 7° from c": 17, "at 7° from the normal to the bc plane": "over 50", "along b": "over 50"}, "hole_density_of_states_mass_mₑ": 11, "effective_density_of_valence_states_at_300_K_per_cm3": 9.2e+20, "valence_top_at": "Γ", "distance_to_the_next_valence_band_of_its_spin_eV": 0.0, "distance_to_the_valence_top_of_the_other_spin_eV": 0.3}, "ground_state": {"method": "r²SCAN+rVV10", "program": "dft", "energy_above_hull_meV_per_atom": 171, "magnetic_order": "ferromagnetic", "kind_of_order_is_decided_in_this_method": false}, "notes_on_the_results": {"notes": ["Electrons, whose edge lies at Γ: 39.0 mₑ at 17° from c, 66 at 17° from the normal to the bc plane and 120 along b, with a harmonic mean of 61. Their density-of-states mass, that of one band with both spins which would hold as many carriers as all their valleys do, is 10.4 mₑ. At the edge's own wavevector, the next band of its spin lies 0.01 eV higher. Among the states within 0.1 eV of the edge, that vertical distance falls to zero. The other spin's edge lies about 1.54 eV higher.", "Holes, whose edge lies at Γ: 17.0 mₑ at 7° from c, 85 at 7° from the normal to the bc plane and 2200 along b, with a harmonic mean of 42.2. Their density-of-states mass, that of one band with both spins which would hold as many carriers as all their valleys do, is 11.0 mₑ. Two bands of one spin meet at the edge, to within 5 meV. The other spin's edge lies about 0.30 eV lower.", "The gap of these bands, 1.71 eV, is well under HSE06's, 4.33, but HSE06 can overstate the gaps of such compounds, so either may be the nearer.", "The remaining notes are on the crystal's structure and ground state.", "Its volume ends 5% smaller than in the measured structure from which it began. The calculation leaves out thermal and zero-point expansion.", "The magnetic order is undecided, since the lowest states are too close to rank with confidence."], "on_the_method": {"known_error": "We have no test on magnets or on crystals of molecules or on bands as narrow as its electrons' and holes', whose masses depend strongly on the functional, and whose real carriers often hop as small polarons."}}, "run_times": {"this_property": ["r²SCAN+rVV10 single point with band energies, 4 runs (70 atoms, 80 k-points, spin-polarised): from 86 s (bands at 24 k-points) to 10 min (bands at 320 k-points) on 16 vCPUs (Intel Xeon), summing to 20 min.", "BoltzTraP2, band interpolation and Boltzmann transport (70 atoms, 6 bands, 42 irreducible k-points): 3 s on 4 vCPUs (Intel Xeon).", "Together these used 5.4 vCPU-hours."]}}